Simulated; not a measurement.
{"formula": "Na2AsTe2", "space_group": "P2_12_12_1", "property": "electric field gradients and quadrupole couplings", "method": {"name": "r²SCAN+rVV10", "program": "dft", "known_error": "In our tests on 74 crystals, 83 quadrupole couplings of various elements lay typically 10% from the measured ones, and within 25% four times in five, though small ones can be far off."}, "notes": ["The gradients are for atoms at rest. Vzz is the tensor's principal value of largest size. A coupling is the size of eQVzz/h, for the isotope's tabulated quadrupole moment Q (Stone, IAEA, INDC(NDS)-0833, 2021). A site's number counts its element's sites in the structure's order.", "Spin–orbit coupling is left out, which can move the gradients at and beside Te. In our tests it moved some heavy elements' by next to nothing, and Bi's in Bi₂Se₃ by over half.", "The remaining notes are on the crystal's structure and ground state.", "The gap in r²SCAN+rVV10 is typically 20 to 30% too narrow, by our tests."], "caution": "Some of these results are doubtful; see the notes after them.", "structure": {"cell": {"a": 8.68, "b": 9.745, "c": 13.865}, "sites": [["Na", "4a", 0.0732, 0.1287, 0.3765], ["Na", "4a", 0.088, 0.638, 0.8708], ["Na", "4a", 0.1731, 0.561, 0.5619], ["Na", "4a", 0.2245, 0.7564, 0.3087], ["As", "4a", 0.1022, 0.9771, 0.0614], ["As", "4a", 0.2217, 0.8503, 0.6358], ["Te", "4a", 0.0123, 0.8445, 0.5005], ["Te", "4a", 0.0831, 0.4512, 0.2918], ["Te", "4a", 0.1028, 0.9592, 0.7888], ["Te", "4a", 0.2362, 0.2456, 0.5675]], "relaxed_in": "r²SCAN+rVV10", "starting_structure": "a measured one from the Crystallography Open Database"}, "values": {"sites": {"Na1": {"Vzz_1e21_V_per_m2": 0.33, "asymmetry": 0.54, "isotope": "23Na", "quadrupole_coupling_size_MHz": 0.834, "highest_NQR_line_MHz": 0.437}, "Na2": {"Vzz_1e21_V_per_m2": -0.58, "asymmetry": 0.86, "isotope": "23Na", "quadrupole_coupling_size_MHz": 1.45, "highest_NQR_line_MHz": 0.807}, "Na3": {"Vzz_1e21_V_per_m2": 0.54, "asymmetry": 0.34, "isotope": "23Na", "quadrupole_coupling_size_MHz": 1.36, "highest_NQR_line_MHz": 0.693}, "Na4": {"Vzz_1e21_V_per_m2": 0.73, "asymmetry": 0.97, "isotope": "23Na", "quadrupole_coupling_size_MHz": 1.82, "highest_NQR_line_MHz": 1.05}, "As1": {"Vzz_1e21_V_per_m2": -16.9, "asymmetry": 0.18, "Vzz_axis": "at 50° to its shortest bond (to As)", "isotope": "75As", "quadrupole_coupling_size_MHz": 127, "highest_NQR_line_MHz": 63.9}, "As2": {"Vzz_1e21_V_per_m2": -18.7, "asymmetry": 0.16, "Vzz_axis": "at 53° to its shortest bond (to As)", "isotope": "75As", "quadrupole_coupling_size_MHz": 141, "highest_NQR_line_MHz": 70.7}, "Te1": {"Vzz_1e21_V_per_m2": 60.3, "asymmetry": 0.11}, "Te2": {"Vzz_1e21_V_per_m2": 63.5, "asymmetry": 0.03}, "Te3": {"Vzz_1e21_V_per_m2": 65.0, "asymmetry": 0.02}, "Te4": {"Vzz_1e21_V_per_m2": 61.8, "asymmetry": 0.1}}}, "ground_state": {"method": "r²SCAN+rVV10", "program": "dft", "energy_above_hull_meV_per_atom": 0, "magnetic_order": "none"}, "notes_on_the_results": {"notes": ["By Löwdin's projections, As1's p orbital along the axis of Vzz holds 1.27 electrons, and the two across it 0.97 each on average; As2's p orbital along the axis of Vzz holds 1.31 electrons, and the two across it 0.97 each on average. These counts move charge from anions to cations, so they compare only between sites with like neighbours, and to about 0.03 electron. In our tests such counts followed large changes of a gradient, but not always those of about 10%.", "Where the asymmetry is near 1, Vzz's sign and axis say little."]}, "run_times": {"this_property": ["r²SCAN+rVV10 single point with electric field gradients (40 atoms, 36 k-points): 40 s on 16 vCPUs (AMD EPYC).", "r²SCAN+rVV10 single point (40 atoms, 36 k-points): 75 s on 16 vCPUs (AMD EPYC).", "Together these used 31 vCPU-minutes."]}}